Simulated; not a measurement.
{"formula": "Sc5TaRh6", "space_group": "Cmmm", "property": "relaxed structure and formation energy", "method": {"name": "r²SCAN", "program": "dft", "known_error": "On alloys and other crystals with few anions or none in our tests, it missed measured formation enthalpies by 0.05 eV per atom and volumes by 1.5% on average. Its competing phases and elements may have used any of our builds. Put on one zero, their energies agreed within 0.13 meV per atom in nine of ten, but about one magnetic run in fifty ended in another state."}, "notes": ["A learned potential took the relaxation's first steps, and DFT finished it. No distortion of lower symmetry was looked for, except any that an order of spins or orbitals brings, so the crystal may be unstable against one.", "The values with spin–orbit coupling rest on a further run, with no atom moved. All the others leave it out.", "The hull is built from a list of measured and predicted phases of these elements, in the same method. Most of those were relaxed by a learned potential and then loosely by DFT, which in a few left the potential's cell as it was.", "In our tests the cohesive energies of 22 transition metals missed by 0.4 eV per atom on average, and a compound carries its elements' errors in proportion.", "The states at the Fermi level are averaged over about 0.1 eV.", "A label such as Sc1 counts that element's sites, in the structure's order.", "The formation energy is relative to hcp Sc (ferromagnetic in r²SCAN, unlike the real metal; the moments lower that metal by about 40 meV per Sc atom), bcc Ta and fcc Rh.", "Our list of phases has no other structure of this formula, so none was compared."], "values": {"formation_energy_eV_per_atom": -0.948, "energy_above_hull_meV_per_atom": 35, "cohesive_energy_eV_per_atom": 6.01, "band_gap_eV": 0.0, "states_at_fermi_level_per_eV_per_atom": 0.71, "unenhanced_sommerfeld_coefficient_mJ_per_K2_per_mol_of_atoms": 1.66, "density_g_per_cm3": 8.57, "volume_Å3_per_atom": 16.52, "magnetic_order": "none", "formation_energy_with_spin_orbit_eV_per_atom": -0.947, "band_gap_with_spin_orbit_eV": 0.0, "states_at_fermi_level_with_spin_orbit_per_eV_per_atom": 0.71, "dimensions_of_bonding": 3, "is_polar": false, "nearest_neighbours_Å": {"Ta–Rh": 2.71, "Sc–Rh": 2.74}, "neighbours": {"Sc1": "8 Rh (4 at 2.74 and 4 at 2.83 Å), 4 Sc at 3.21 Å and 2 Ta at 3.21 Å", "Sc2": "8 Rh (4 at 2.79, 2 at 2.83 and 2 at 2.86 Å) and 6 Sc at 3.21 Å", "Sc3": "8 Rh (2 at 2.75, 4 at 2.76 and 2 at 2.80 Å), 4 Sc (2 at 3.17 and 2 at 3.21 Å) and 2 Ta at 3.23 Å", "Ta": "8 Rh (4 at 2.71 and 4 at 2.73 Å) and 6 Sc (2 at 3.21 and 4 at 3.23 Å)", "Rh1": "2 Ta at 2.73 Å, 6 Sc (2 at 2.75 and 4 at 2.83 Å) and 5 Rh (1 at 3.04 and 4 at 3.16 Å)", "Rh2": "1 Ta at 2.71 Å, 7 Sc at 2.74 to 2.86 Å and 6 Rh (3 at 3.16, 1 at 3.26 and 2 at 3.31 Å)"}, "lowest_mixture_of_other_formulas": [{"formula": "ScRh", "space_group": "Pm-3m", "share_of_atoms": 0.833, "formation_energy_eV_per_atom": -1.075, "structure_is_from": "the Materials Project"}, {"formula": "TaRh2", "space_group": "I4_1/amd", "share_of_atoms": 0.1, "formation_energy_eV_per_atom": -0.633, "structure_is_from": "our own calculations"}, {"formula": "Ta3Rh", "space_group": "Pm-3n", "share_of_atoms": 0.067, "formation_energy_eV_per_atom": -0.364, "structure_is_by_analogy": true}], "energy_above_that_mixture_meV_per_atom": 35}, "structure": {"cell": {"a": 4.535, "b": 13.625, "c": 6.417}, "sites": [["Sc", "2a", 0, 0, 0], ["Sc", "4i", 0, 0.3335, 0], ["Sc", "4j", 0, 0.3314, 0.5], ["Ta", "2d", 0, 0, 0.5], ["Rh", "4l", 0, 0.5, 0.2635], ["Rh", "8n", 0, 0.1613, 0.254]], "relaxed_in": "r²SCAN", "before_relaxation": {"source": "a calculated one from the Alexandria database", "space_group": "Cmmm", "cell": {"a": 4.504, "b": 13.492, "c": 6.638}, "sites": [["Sc", "2a", 0, 0, 0], ["Sc", "4i", 0, 0.3337, 0], ["Sc", "4j", 0, 0.3314, 0.5], ["Ta", "2d", 0, 0, 0.5], ["Rh", "4l", 0, 0.5, 0.2638], ["Rh", "8n", 0, 0.162, 0.254]]}}, "notes_on_the_results": {"notes": ["No lower state came from starting with parallel or opposed spins."]}, "run_times": {"relaxation_and_ground_state": ["The learned potential PET-MAD, first guess at the structure, which DFT may not use (12 atoms): 9 s on 4 vCPUs (Intel Xeon).", "r²SCAN single point, 9 runs (12 atoms): from 16 s (160 k-points, light settings) to 58 s (160 k-points, spin-polarised, light settings) on 4 vCPUs (Intel Xeon), summing to 5.7 min.", "r²SCAN single point, 3 runs (spin-polarised, light settings): from 19 s (12 atoms, 160 k-points) to 31 s (24 atoms, 80 k-points) on 16 vCPUs (Intel Xeon), summing to 72 s.", "r²SCAN relaxation, 2 runs (12 atoms): 10 s (192 k-points, 7 steps) and 27 s (432 k-points, 6 steps) on 16 vCPUs (Intel Xeon).", "r²SCAN single point with band energies (12 atoms, 216 k-points, bands at 214 k-points): 25 s on 16 vCPUs (Intel Xeon).", "r²SCAN single point with density of states (12 atoms, 135 k-points, 1,080-point k-mesh for the density of states): 7 s on 16 vCPUs (Intel Xeon).", "r²SCAN+SOC single point with density of states (12 atoms, 135 k-points, 1,080-point k-mesh for the density of states): 70 s on 16 vCPUs (Intel Xeon).", "Together these used 80 vCPU-minutes."]}}